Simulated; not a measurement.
{"formula": "Bi2MnTe4", "space_group": "R-3m", "property": "the elastic constants, and the bulk, shear and Young's moduli", "method": {"name": "small strains, starting from the crystal as relaxed in vdW-DF3-opt2", "program": "VASP 6.6.1", "run_in": "vdW-DF3-opt2", "as_run": ["VASP strained the relaxed crystal, in vdW-DF3-opt2."], "in_general": "The cell is strained slightly along each independent direction, its atoms are relaxed, and the elastic constants are read from the stresses, in the ground state's own method and magnetic order. The moduli are Hill's means for a dense polycrystal at 0 K. They say how a perfect crystal gives at first, and nothing of when it yields or breaks. Our DFT code, VASP or ABINIT gives the forces and stresses, and our own scripts fit the constants to them. Outside our DFT code they also relax the atoms, and they correct VASP's stress for its cutoff."}, "notes": ["VASP strained the relaxed crystal, in vdW-DF3-opt2."], "structure": {"cell": {"a": 4.313, "c": 40.852}, "sites": [["Bi", "6c", 0, 0, 0.4226], ["Mn", "3a", 0, 0, 0], ["Te", "6c", 0, 0, 0.1325], ["Te", "6c", 0, 0, 0.2968]], "relaxed_in": "vdW-DF3-opt2", "starting_structure": "a measured one from the Crystallography Open Database"}, "values": {"bulk_modulus_in_GPa": 35, "shear_modulus_in_GPa": 20, "Young's_modulus_in_GPa": 50}, "notes_on_the_results": {"notes": ["Elastic constants in GPa (atoms relaxed under strains of about 1%, x along a and y in the plane of a and b, averaged over magnetic domains): C₁₁ = 67.3, C₁₂ = 22.8, C₁₃ = 24.4, C₃₃ = 43.4, C₄₄ = 25.1, C₁₄ = 9.6.", "A polycrystal, by Hill's mean: bulk modulus 35.0 GPa, shear modulus 19.7 GPa, Young's modulus 49.7 GPa, Poisson's ratio 0.26."]}, "run_times": {"this_calculation": ["The learned potential PET-OMat, finite-difference Hessian to precondition DFT's relaxation, 9 runs (14 atoms): 6 to 8 s each on 4 vCPUs (Intel Xeon), summing to 63 s.", "VASP, vdW-DF3-opt2 relaxation in a fixed cell for the elastic constants, 9 runs (14 atoms, 120 k-points, spin-polarised): from 15 min (3 steps) to 45 min (4 steps) on 16 vCPUs, summing to 4.3 h.", "VASP, vdW-DF3-opt2 single point for the elastic constants (14 atoms, 120 k-points, spin-polarised): 8.6 min on 16 vCPUs (AMD EPYC).", "Together these used 71 vCPU-hours."]}}